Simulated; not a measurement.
{"formula": "InCl", "space_group": "P2_13", "property": "the gap and the moments in a hybrid functional", "method": {"name": "a hybrid functional, starting from the crystal as relaxed in r²SCAN+rVV10", "program": "dft", "settings": {"hybrid": "r2SCAN0"}, "run_in": "r²SCAN0", "as_run": ["The DFT code calculated the crystal as relaxed in r²SCAN+rVV10, with no atom moved, in r²SCAN0, which has 25% exact exchange at every range, with the rest of exchange and correlation from r²SCAN."], "in_general": "Bands and any moments are made self-consistent in the hybrid from the ground state's magnetic order, with atoms held and without spin–orbit coupling. The less a crystal screens, the more exact exchange it needs. In our tests against 125 nonmagnetic solids' measured gaps, HSE06 was mostly nearer where PBE0 gave under 5 eV, which averaged 0.5 too wide. PBE0 was nearer above. Beyond 6.5 eV both fell short. The DFT code gives the levels and the moments, and our own scripts find the band edges among them."}, "notes": ["The DFT code calculated the crystal as relaxed in r²SCAN+rVV10, with no atom moved, in r²SCAN0, which has 25% exact exchange at every range, with the rest of exchange and correlation from r²SCAN."], "structure": {"cell": {"a": 12.148}, "sites": [["In", "4a", 0.0337, 0.0337, 0.0337], ["In", "4a", 0.4642, 0.4642, 0.4642], ["In", "12b", 0.0318, 0.7488, 0.7832], ["In", "12b", 0.0287, 0.7517, 0.285], ["Cl", "4a", 0.2068, 0.2068, 0.2068], ["Cl", "4a", 0.8025, 0.8025, 0.8025], ["Cl", "12b", -0.0055, 0.3041, 0.9433], ["Cl", "12b", 0.0156, 0.3054, 0.4393]], "relaxed_in": "r²SCAN+rVV10", "starting_structure": "a measured one from the Crystallography Open Database"}, "values": {"band_gap_by_r²SCAN0_in_eV": 3.43}, "notes_on_the_results": {"notes": ["Band gap (r²SCAN0): 3.43 eV, indirect, from a point near k = (0.25, 0.19, 0) to a point near k = (0.28, 0, 0.06). At their nearest, the two edges' k-points lie 0.11 Å⁻¹ apart. The least direct gap is 3.44 eV, at a point near k = (0.25, 0, 0.19). r²SCAN+rVV10's own gap is 2.24 eV, and its least direct gap is 2.25 eV. Here k is in the reciprocal axes of the conventional cell."]}, "run_times": {"this_calculation": ["r²SCAN0 single point with band energies (64 atoms, 4 k-points, bands at 3 k-points): 2.9 min on 32 vCPUs (AMD EPYC)."]}}